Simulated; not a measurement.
{"formula": "Ca2Zn6Sn", "space_group": "P-3m1", "property": "orbital make-up of the electronic states", "method": {"name": "r²SCAN, with Löwdin's projections of the states", "program": "our DFT code", "known_error": "In our tests on 61 crystals, our DFT code and VASP agreed within 0.05 eV on a centre and 1 point on a share nine times in ten, but another choice of orbitals often changes a share by 10 to 60% of itself, and typically moves a centre by 0.1 eV, or by 0.3 for an early metal's d and 0.7 for a metal's p."}, "notes": ["Our DFT code projects the states on free atoms' orbitals, made orthogonal by Löwdin's method, and our own script averages over energy, so counts and shares are approximate.", "A shell's centre is the mean energy of the middle 80% of its filled states, over all its element's atoms, and its marks are the means around their 10% and 90% points. Its count includes its share of the bonds, so a formally empty shell has one too.", "In our tests against measurement (in arXiv:1505.05245 and arXiv:2007.11150), r²SCAN put the d states of Zn and Cd 1.6 to 3.2 eV too high.", "Energies are from the Fermi level, and states are counted down to −17 eV. A shell may have gaps between its marks, so its centre is a mean and needn't be a level. Weight in a distant band can pull a mark far out, and the centre too.", "Densities of states are of both spins, and are converged to about 5%, except beside narrow peaks and in dips. Those at the Fermi level are averaged over about 0.1 eV, so beside a steep edge they take in its tail.", "The empty d shell of Ca is projected on for the shares, and not for the counts.", "The d shell of Ca is wide enough to take in part of the neighbours' states, so its weight at the Fermi level can be too high.", "These states are calculated without spin–orbit coupling, which would split Sn 5p."], "caution": "Some of these results are doubtful; see the notes after them.", "values": {"filled_shells": {"Zn 3d": {"electrons_per_atom": 10.0, "centre_eV": -7.67, "lower_mark_eV": -8.1, "upper_mark_eV": -7.2}, "Sn 5s": {"electrons_per_atom": 1.7, "centre_eV": -7.78, "lower_mark_eV": -9.5, "upper_mark_eV": -3.3}, "Sn 5p": {"electrons_per_atom": 4.2, "centre_eV": -2.89, "lower_mark_eV": -6.2, "upper_mark_eV": -0.9}}, "states_at_the_fermi_level_per_eV_per_atom": 0.32, "mean_states_per_eV_per_atom_in_ranges_from_the_fermi_level": {"−1.5 to 0 eV": 0.34, "−0.3 to 0 eV": 0.28, "0 to 0.3 eV": 0.39, "0 to 1.5 eV": 0.39}, "shares_at_the_fermi_level_percent": {"Ca 3d": 31, "Sn 5p": 9, "Zn 3d": 1, "Sn 5s": 1, "the rest": 58}, "states_at_the_fermi_level_per_eV_per_atom_of_its_element": {"Ca 3d": 0.44, "Zn 3d": 0.006, "Sn 5s": 0.029, "Sn 5p": 0.27}}, "structure": {"cell": {"a": 5.75, "c": 6.096}, "sites": [["Ca", "2d", "1/3", "2/3", 0.1463], ["Zn", "6i", 0.1826, 0.8174, 0.6444], ["Sn", "1a", 0, 0, 0]], "relaxed_in": "r²SCAN", "starting_structure": "a calculated one from the Alexandria database"}, "ground_state": {"method": "r²SCAN", "program": "our DFT code", "energy_above_hull_meV_per_atom": 86, "magnetic_order": "none"}, "notes_on_the_results": {"notes": ["Within 1.5 eV of the Fermi level the density of states, per eV and atom and averaged over about 0.1 eV, is highest (0.44) at +0.75 eV. Within 1.5 eV of the Fermi level it is lowest (0.27) at −0.15 eV.", "The rest of the states lies in shells that aren't named, such as most elements' outer s, or in no orbital, as between the atoms. At the Fermi level it is so large that the named shells are a poor description. Most metals' empty p shells aren't projected on, so their neighbours' counts and shares take in part of that weight."]}, "run_times": {"this_property": ["Our DFT code, r²SCAN single point with density of states, 2 runs (9 atoms, 294 k-points, 1,859-point k-mesh for the density of states): 14 to 16 s each on 16 vCPUs (AMD EPYC).", "Of these, the runs added for the analysis of the shells (methods run: r²SCAN) used 4.3 vCPU-minutes.", "Of these, the runs added for the analysis of the Fermi level (methods run: r²SCAN) used 3.7 vCPU-minutes.", "A calculation may also rest on runs that weren't added for it."]}}